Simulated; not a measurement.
{"formula": "Tl2Ba2CaCu2O8", "space_group": "I4/mmm", "property": "formation and cohesive energy", "units": {"formation energy": "eV per atom", "cohesive energy": "eV per atom"}, "notes": ["These energies are for 0 K, without zero-point motion, and without spin–orbit coupling unless their method names it.", "The starting structure is a calculated one from the Materials Project, with 15 atoms in the primitive cell.", "The ground states with a U are in r²SCAN+U (U = 3 eV on Cu).", "Each ground state has the lowest of a few collinear magnetic orders, which needn't be the real crystal's.", "A method without structure_from relaxed the crystal itself. Its time sums all of its runs on this crystal, with any search of magnetic orders. A method with structure_from starts from that ground state, whose runs its time leaves out, and so does one with relaxed_again_from, which then relaxes the crystal by its own method. Runs on elements and free atoms, which many crystals share, are mostly left out too. Machines differ, so like runs' times can differ severalfold. K-points are counted before symmetry."], "notes_on_several_methods": [{"methods": ["LAK", "MS2", "r²SCAN", "r²SCAN+D3", "r²SCAN+D4", "r²SCAN+rVV10", "SCAN", "r²SCAN+rVV10, corrected for spin–orbit coupling", "r²SCAN, corrected for spin–orbit coupling"], "note": "The ground state's runs didn't search the filling of the open d or f shell, so a state of lower energy, perhaps with a gap, may have been missed."}], "calculated": {"the local density approximation": [{"method": "LDA", "program": "our DFT code", "notes": ["Its PAW files were made for PBE, and in tests two programs' LDA formation energies typically differed by 0.01 eV per atom, and by 0.02 in oxides."], "values": {"formation energy": -1.811}, "magnetic_order": "none", "vCPU_hours": 0.65, "longest_run": "Our DFT code, LDA single point (30 atoms, 64 k-points, spin-polarised, light settings): 52 s on 4 vCPUs (Intel Xeon)"}], "GGAs": [{"method": "BLYP", "program": "our DFT code", "values": {"formation energy": -1.573}, "magnetic_order": "none", "vCPU_hours": 1.2, "longest_run": "Our DFT code, BLYP single point (30 atoms, 64 k-points, spin-polarised, light settings): 68 s on 4 vCPUs (Intel Xeon)"}, {"method": "PBE", "program": "our DFT code", "values": {"formation energy": -1.498}, "magnetic_order": "none", "vCPU_hours": 1.2, "longest_run": "Our DFT code, PBE single point (30 atoms, 64 k-points, spin-polarised, light settings): 66 s on 4 vCPUs (Intel Xeon)"}, {"method": "PBEsol", "program": "our DFT code", "values": {"formation energy": -1.582}, "magnetic_order": "none", "vCPU_hours": 0.67, "longest_run": "Our DFT code, PBEsol single point (30 atoms, 64 k-points, spin-polarised, light settings): 59 s on 16 vCPUs (Intel Xeon)"}, {"method": "revPBE", "program": "our DFT code", "values": {"formation energy": -1.362}, "magnetic_order": "none", "vCPU_hours": 1.3, "longest_run": "Our DFT code, revPBE single point (30 atoms, 200 k-points, spin-polarised): 94 s on 16 vCPUs (Intel Xeon)"}, {"method": "RPBE", "program": "our DFT code", "values": {"formation energy": -1.351}, "magnetic_order": "none", "vCPU_hours": 1.4, "longest_run": "Our DFT code, RPBE single point (30 atoms, 200 k-points, spin-polarised): 1.7 min on 16 vCPUs (Intel Xeon)"}], "GGAs with dispersion forces": [{"method": "BEEF-vdW", "program": "VASP 6.6.1", "values": {"formation energy": -1.54}, "magnetic_order": "none"}, {"method": "optB86b-vdW", "program": "VASP 6.6.1", "values": {"formation energy": -1.691}, "magnetic_order": "none"}, {"method": "optB88-vdW", "program": "VASP 6.6.1", "values": {"formation energy": -1.753}, "magnetic_order": "none"}, {"method": "PBE+D3", "program": "our DFT code", "values": {"formation energy": -1.572}, "magnetic_order": "none", "vCPU_hours": 1.0, "longest_run": "Our DFT code, PBE+D3 single point (30 atoms, 64 k-points, spin-polarised, light settings): 50 s on 4 vCPUs (Intel Xeon)"}, {"method": "rev-vdW-DF2", "program": "VASP 6.6.1", "values": {"formation energy": -1.673}, "magnetic_order": "none"}, {"method": "revPBE+D3", "program": "our DFT code", "values": {"formation energy": -1.497}, "magnetic_order": "none", "vCPU_hours": 0.93, "longest_run": "Our DFT code, revPBE+D3 single point (30 atoms, 64 k-points, spin-polarised, light settings): 61 s on 4 vCPUs (Intel Xeon)"}, {"method": "rVV10", "program": "VASP 6.6.1", "values": {"formation energy": -1.703}, "magnetic_order": "none"}, {"method": "vdW-DF-cx", "program": "VASP 6.6.1", "values": {"formation energy": -1.644}, "magnetic_order": "none"}, {"method": "vdW-DF2", "program": "VASP 6.6.1", "values": {"formation energy": -1.772}, "magnetic_order": "none"}, {"method": "vdW-DF3-opt2", "program": "VASP 6.6.1", "values": {"formation energy": -1.705}, "magnetic_order": "none"}], "meta-GGAs": [{"method": "LAK", "program": "VASP 6.6.1", "values": {"formation energy": -1.728}, "magnetic_order": "antiferromagnetic"}, {"method": "MS2", "program": "VASP 6.6.1", "notes": ["In our tests on magnetic metals, MS2's runs in VASP on one structure settled in states up to 0.17 eV per atom apart."], "values": {"formation energy": -1.588}, "magnetic_order": "antiferromagnetic"}, {"method": "revTPSS", "program": "VASP 6.6.1", "notes": ["In our tests this functional took one or more elements, which it isn't run on, to energies that seem too low by over 0.1 eV per atom. A compound could do the same."], "values": {"formation energy": -1.541}, "magnetic_order": "none"}, {"method": "r²SCAN", "program": "our DFT code", "values": {"formation energy": -1.708, "cohesive energy": 4.43}, "magnetic_order": "antiferromagnetic", "vCPU_hours": 9.0, "longest_run": "Our DFT code, r²SCAN relaxation (30 atoms, 196 k-points, spin-polarised, 7 steps): 12 min on 32 vCPUs (Intel Xeon)"}, {"method": "r²SCAN", "program": "VASP 6.6.1", "values": {"formation energy": -1.712, "cohesive energy": 4.41}, "magnetic_order": "antiferromagnetic"}, {"method": "r²SCAN+D3", "program": "our DFT code", "values": {"formation energy": -1.745}, "magnetic_order": "antiferromagnetic", "vCPU_hours": 8.7, "longest_run": "Our DFT code, r²SCAN+D3 relaxation (30 atoms, 196 k-points, spin-polarised, 8 steps): 11 min on 32 vCPUs (AMD EPYC)"}, {"method": "r²SCAN+D4", "program": "our DFT code", "values": {"formation energy": -1.742}, "magnetic_order": "antiferromagnetic", "vCPU_hours": 12, "longest_run": "Our DFT code, r²SCAN+D4 relaxation (30 atoms, 196 k-points, spin-polarised, 8 steps): 17 min on 32 vCPUs (Intel Xeon)"}, {"method": "r²SCAN+rVV10", "program": "our DFT code", "values": {"formation energy": -1.769, "cohesive energy": 4.6}, "magnetic_order": "antiferromagnetic", "vCPU_hours": 17, "longest_run": "Our DFT code, r²SCAN+rVV10 relaxation (30 atoms, 96 k-points, spin-polarised, 8 steps): 20 min on 32 vCPUs (Intel Xeon)"}, {"method": "SCAN", "program": "VASP 6.6.1", "values": {"formation energy": -1.703}, "magnetic_order": "antiferromagnetic"}, {"method": "r²SCAN+rVV10, corrected for spin–orbit coupling", "program": "our DFT code", "structure_from": "r²SCAN+rVV10", "spin_orbit_shift_from": {"formation energy": "r²SCAN+rVV10+SOC in our DFT code"}, "values": {"formation energy": -1.76}, "vCPU_hours": 3.0, "longest_run": "Our DFT code, r²SCAN+rVV10+SOC single point with density of states (30 atoms, 60 k-points, 480-point k-mesh for the density of states): 11 min on 16 vCPUs (AMD EPYC)"}, {"method": "r²SCAN, corrected for spin–orbit coupling", "program": "our DFT code", "structure_from": "r²SCAN", "spin_orbit_shift_from": {"formation energy": "r²SCAN+SOC in our DFT code"}, "values": {"formation energy": -1.699}, "vCPU_hours": 4.9, "longest_run": "Our DFT code, r²SCAN+SOC single point with density of states (30 atoms, 60 k-points, 480-point k-mesh for the density of states): 18 min on 16 vCPUs (Intel Xeon)"}], "functionals with a Hubbard U": [{"method": "r²SCAN+U", "program": "our DFT code", "is_fitted_to_such_measurements": true, "notes": ["The reference energies of O₂, F₂, Cl₂ and each metal with a U, and most values of U, were fitted to measured formation enthalpies, which may have included this crystal's."], "values": {"formation energy": -1.772}, "magnetic_order": "antiferromagnetic", "vCPU_hours": 2.9, "longest_run": "Our DFT code, r²SCAN+U search for the lowest filling of the orbitals (15 atoms, 25 k-points, spin-polarised, light settings): 3.1 min on 4 vCPUs (AMD EPYC)"}, {"method": "r²SCAN+U, corrected for spin–orbit coupling", "program": "our DFT code", "structure_from": "r²SCAN+U", "spin_orbit_shift_from": {"formation energy": "r²SCAN+U+SOC in our DFT code"}, "is_fitted_to_such_measurements": true, "notes": ["The reference energies of O₂, F₂, Cl₂ and each metal with a U, and most values of U, were fitted to measured formation enthalpies, which may have included this crystal's."], "values": {"formation energy": -1.764}, "vCPU_hours": 0.86, "longest_run": "Our DFT code, r²SCAN+U+SOC single point with band energies (30 atoms, 30 k-points, bands at 8 k-points): 3.2 min on 16 vCPUs (AMD EPYC)"}], "hybrid functionals": [{"method": "B3LYP", "program": "our DFT code", "values": {"formation energy": -1.634}, "magnetic_order": "antiferromagnetic", "vCPU_hours": 404, "longest_run": "Our DFT code, B3LYP relaxation, unfinished (30 atoms, 32 k-points, spin-polarised): 10 h on 32 vCPUs (Intel Xeon)"}, {"method": "HSE06", "program": "our DFT code", "values": {"formation energy": -1.526}, "magnetic_order": "antiferromagnetic", "vCPU_hours": 648, "longest_run": "Our DFT code, HSE06 relaxation, unfinished (30 atoms, 32 k-points, spin-polarised): 10 h on 32 vCPUs (Intel Xeon)"}, {"method": "HSE06+D3", "program": "our DFT code", "values": {"formation energy": -1.619}, "magnetic_order": "antiferromagnetic", "vCPU_hours": 95, "longest_run": "Our DFT code, HSE06+D3 single point (15 atoms, 64 k-points): 65 min on 16 vCPUs (Intel Xeon)"}, {"method": "HSEsol", "program": "our DFT code", "values": {"formation energy": -1.602}, "magnetic_order": "antiferromagnetic", "vCPU_hours": 298, "longest_run": "Our DFT code, HSEsol relaxation (30 atoms, 32 k-points, spin-polarised, 8 steps): 6.4 h on 32 vCPUs (Intel Xeon)"}, {"method": "PBE0", "program": "our DFT code", "values": {"formation energy": -1.549}, "magnetic_order": "antiferromagnetic", "vCPU_hours": 407, "longest_run": "Our DFT code, PBE0 relaxation, unfinished (30 atoms, 32 k-points, spin-polarised): 10 h on 32 vCPUs (Intel Xeon)"}, {"method": "r²SCAN0", "program": "our DFT code", "values": {"formation energy": -1.714}, "magnetic_order": "antiferromagnetic", "vCPU_hours": 78, "longest_run": "Our DFT code, r²SCAN0 single point (15 atoms, 64 k-points): 69 min on 16 vCPUs (AMD EPYC)"}, {"method": "r²SCANh", "program": "our DFT code", "values": {"formation energy": -1.704}, "magnetic_order": "antiferromagnetic", "vCPU_hours": 210, "longest_run": "Our DFT code, r²SCANh relaxation (30 atoms, 32 k-points, spin-polarised, 9 steps): 4.4 h on 32 vCPUs (AMD EPYC)"}, {"method": "HSE06, corrected for spin–orbit coupling", "program": "our DFT code", "structure_from": "HSE06", "spin_orbit_shift_from": {"formation energy": "r²SCAN+SOC in our DFT code"}, "values": {"formation energy": -1.518}, "vCPU_hours": 2.3, "longest_run": "Our DFT code, r²SCAN+SOC single point with band energies (30 atoms, 30 k-points, bands at 9 k-points): 8.6 min on 16 vCPUs (Intel Xeon)"}]}, "without_a_value": [{"methods": ["AM05 in VASP"], "why": "It ran, and gave no value of this that we count. Its report says: Elemental O couldn't be calculated in AM05, so there is no formation energy."}, {"methods": ["OFR2 in VASP"], "why": "Our set-up doesn't run it."}], "notes_on_the_results": {"notes_on_several_methods": [{"methods": ["r²SCAN", "r²SCAN+D3", "r²SCAN+D4", "r²SCAN+rVV10", "r²SCAN+rVV10, corrected for spin–orbit coupling", "r²SCAN, corrected for spin–orbit coupling"], "note": "r²SCAN binds monovalent Cu in oxides too weakly against divalent Cu and the metal."}]}}